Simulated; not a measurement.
{"material": "amorphous Al₀.₈Ca₀.₂O₁.₄ on GaN", "family": "amorphous insulators on GaN and silicon carbide", "design": {"channel": "GaN", "host": "Al", "guest": "Ca", "share": 0.2, "nitrogen": 0}, "what": "one periodic stack of amorphous Al₀.₈Ca₀.₂O₁.₄ and GaN(0001), with two interfaces", "formula": "Al44Ca11Ga120H18N120O86", "method": "Quenched from the melt with the learned potential PET-MAD, and partly relaxed in r²SCAN with the channel's inner planes held. The barriers use this stack's line-up, HSE06 edges for the channel, and dielectric-dependent PBE0 edges for the vibrating glass. The channel is two mirrored halves, whose backs are capped with hydrogen and face each other across a gap.", "check_against_measurements": {"summary": "Barriers for holes were compared with 18 photoemission values from three groups, mostly of simple oxides on GaN. A change of insulator within one group's values was 0.63 eV off, against 1.03 eV for predicting no change, but among the metal oxides alone it was hardly better than predicting no change. Barriers for electrons failed the same check (1.6 eV off, no better than no change), and oxynitrides, the interface's own dipole and the other properties are unchecked.", "properties": {"barrier for holes": {"bar": "missed, with an error in a change of 0.63 eV, where 0.5 was allowed and predicting no change gives 1.03", "least_change_taken_as_resolved": "0.65 eV"}}, "failed": {"barrier for electrons": "an error in a change of 1.63 eV, against a bar of 0.50 and 1.60 for predicting no change"}}, "known_limit": "Against 12 measured cases on GaN and SiC, ten of this method's conduction edges were within about 0.8 eV, as often high as low. MgO's was about 3 eV too low, and that of an oxide of Al and Ti 1.5 eV too high. So a change in the barrier for electrons between insulators was no better than predicting none.", "caveats": ["By our own rule, a cell is partly crystallised if its cations' strongest Bragg peak is over half a perfect crystal's. Glassy ones have 0.15 to 0.4 of it, and some lie between.", "The hybrid's gaps of these glasses can miss those of real films by about 2 eV either way. Silica's is 9.9 eV against a measured 8.9 (Afanas'ev and Stesmans, 2000), and MgO's barriers on GaN are 2.3 eV for holes and 0.1 for electrons, against a measured 1.2 and 2.8 (Supardan and colleagues, 2019)."], "against_photoemission": "This very pair wasn't compared. In the check's Al₂O₃ on GaN, the insulator's conduction edge over the channel's valence edge is 0.13 eV above the median of 3 series of measurements (whose values span 0.8 eV), and the barrier for holes is within 0.1 eV of the median of 2 series of measurements (whose values span 0.8 eV). This design may miss by another amount.", "quench_ps": 13.8, "partly_crystallised": false, "strongest_bragg_peak_of_the_cations": 0.213, "barriers_ev": {"electrons": 1.633, "holes": 2.2}, "r2scan_gap_at_one_k_point_ev": 2.202, "largest_force_left_ev_angstrom": 0.29, "structure_from_learned_potential": {"lattice_angstrom": [[9.567, 5.524, 0.0], [-9.567, 5.524, 0.0], [0.0, 0.0, 48.543]], "sites_fractional": [["Ga", 0.0047, 0.5062, 0.5762], ["Ga", 0.1704, 0.8442, 0.5752], ["Ga", 0.0048, 0.0075, 0.577], ["Ga", 0.172, 0.3398, 0.5777], ["Ga", 0.3407, 0.6772, 0.5758], ["Ga", 0.3388, 0.1823, 0.5764], ["Ga", 0.5039, 0.5082, 0.5797], ["Ga", 0.6738, 0.8448, 0.5774], ["Ga", 0.5063, 0.0167, 0.579], ["Ga", 0.6753, 0.3423, 0.5792], ["Ga", 0.8436, 0.6745, 0.5812], ["Ga", 0.8378, 0.1739, 0.5774], ["N", 0.1718, 0.6753, 0.5646], ["N", 0.3387, 0.0125, 0.5643], ["N", 0.1712, 0.1759, 0.5638], ["N", 0.3381, 0.5075, 0.5641], ["N", 0.5056, 0.8467, 0.5652], ["N", 0.5092, 0.3453, 0.5656], ["N", 0.6738, 0.6745, 0.567], ["N", 0.8366, 0.0079, 0.5641], ["N", 0.6722, 0.1749, 0.5643], ["N", 0.8403, 0.5098, 0.5646], ["N", 0.0018, 0.8395, 0.564], ["N", 0.0053, 0.3382, 0.5644], ["Ga", 0.167, 0.6673, 0.5241], ["Ga", 0.3347, 0.0019, 0.5242], ["Ga", 0.167, 0.1677, 0.524], ["Ga", 0.3341, 0.5002, 0.5244], ["Ga", 0.5012, 0.8359, 0.5246], ["Ga", 0.5021, 0.3355, 0.5249], ["Ga", 0.6681, 0.6673, 0.5257], ["Ga", 0.8336, 0.001, 0.5242], ["Ga", 0.6672, 0.1677, 0.5246], ["Ga", 0.8336, 0.5015, 0.5248], ["Ga", 0.9989, 0.8332, 0.5244], ["Ga", 0.0006, 0.3333, 0.5243], ["N", 0.0, 0.5, 0.5113], ["N", 0.1667, 0.8333, 0.5113], ["N", 0.0, 0.0, 0.5113], ["N", 0.1667, 0.3333, 0.5113], ["N", 0.3333, 0.6667, 0.5113], ["N", 0.3333, 0.1667, 0.5113], ["N", 0.5, 0.5, 0.5113], ["N", 0.6667, 0.8333, 0.5113], ["N", 0.5, 0.0, 0.5113], ["N", 0.6667, 0.3333, 0.5113], ["N", 0.8333, 0.6667, 0.5113], ["N", 0.8333, 0.1667, 0.5113], ["Ga", 0.0, 0.5, 0.471], ["Ga", 0.1667, 0.8333, 0.471], ["Ga", 0.0, 0.0, 0.471], ["Ga", 0.1667, 0.3333, 0.471], ["Ga", 0.3333, 0.6667, 0.471], ["Ga", 0.3333, 0.1667, 0.471], ["Ga", 0.5, 0.5, 0.471], ["Ga", 0.6667, 0.8333, 0.471], ["Ga", 0.5, 0.0, 0.471], ["Ga", 0.6667, 0.3333, 0.471], ["Ga", 0.8333, 0.6667, 0.471], ["Ga", 0.8333, 0.1667, 0.471], ["N", 0.1667, 0.6667, 0.4578], ["N", 0.3333, 1.0, 0.4578], ["N", 0.1667, 0.1667, 0.4578], ["N", 0.3333, 0.5, 0.4578], ["N", 0.5, 0.8333, 0.4578], ["N", 0.5, 0.3333, 0.4578], ["N", 0.6667, 0.6667, 0.4578], ["N", 0.8333, 1.0, 0.4578], ["N", 0.6667, 0.1667, 0.4578], ["N", 0.8333, 0.5, 0.4578], ["N", 0.0, 0.8333, 0.4578], ["N", 1.0, 0.3333, 0.4578], ["Ga", 0.1667, 0.6667, 0.4175], ["Ga", 0.3333, 1.0, 0.4175], ["Ga", 0.1667, 0.1667, 0.4175], ["Ga", 0.3333, 0.5, 0.4175], ["Ga", 0.5, 0.8333, 0.4175], ["Ga", 0.5, 0.3333, 0.4175], ["Ga", 0.6667, 0.6667, 0.4175], ["Ga", 0.8333, 1.0, 0.4175], ["Ga", 0.6667, 0.1667, 0.4175], ["Ga", 0.8333, 0.5, 0.4175], ["Ga", 0.0, 0.8333, 0.4175], ["Ga", 1.0, 0.3333, 0.4175], ["N", 0.0, 0.5, 0.4043], ["N", 0.1667, 0.8333, 0.4043], ["N", 0.0, 0.0, 0.4043], ["N", 0.1667, 0.3333, 0.4043], ["N", 0.3333, 0.6667, 0.4043], ["N", 0.3333, 0.1667, 0.4043], ["N", 0.5, 0.5, 0.4043], ["N", 0.6667, 0.8333, 0.4043], ["N", 0.5, 0.0, 0.4043], ["N", 0.6667, 0.3333, 0.4043], ["N", 0.8333, 0.6667, 0.4043], ["N", 0.8333, 0.1667, 0.4043], ["Ga", 0.0, 0.5, 0.364], ["Ga", 0.1667, 0.8333, 0.364], ["Ga", 0.0, 0.0, 0.364], ["Ga", 0.1667, 0.3333, 0.364], ["Ga", 0.3333, 0.6667, 0.364], ["Ga", 0.3333, 0.1667, 0.364], ["Ga", 0.5, 0.5, 0.364], ["Ga", 0.6667, 0.8333, 0.364], ["Ga", 0.5, 0.0, 0.364], ["Ga", 0.6667, 0.3333, 0.364], ["Ga", 0.8333, 0.6667, 0.364], ["Ga", 0.8333, 0.1667, 0.364], ["N", 0.1667, 0.6667, 0.3508], ["N", 0.3333, 1.0, 0.3508], ["N", 0.1667, 0.1667, 0.3508], ["N", 0.3333, 0.5, 0.3508], ["N", 0.5, 0.8333, 0.3508], ["N", 0.5, 0.3333, 0.3508], ["N", 0.6667, 0.6667, 0.3508], ["N", 0.8333, 1.0, 0.3508], ["N", 0.6667, 0.1667, 0.3508], ["N", 0.8333, 0.5, 0.3508], ["N", 0.0, 0.8333, 0.3508], ["N", 1.0, 0.3333, 0.3508], ["H", 0.3333, 1.0, 0.3298], ["H", 0.1667, 0.1667, 0.3298], ["H", 0.3333, 0.5, 0.3298], ["H", 0.5, 0.8333, 0.3298], ["H", 0.6667, 0.6667, 0.3298], ["H", 0.6667, 0.1667, 0.3298], ["H", 0.8333, 0.5, 0.3298], ["H", 0.0, 0.8333, 0.3298], ["H", 1.0, 0.3333, 0.3298], ["Ga", 0.9982, 0.4993, 0.0009], ["Ga", 0.1688, 0.833, 0.0002], ["Ga", 0.0028, 0.9986, 0.0022], ["Ga", 0.1713, 0.3334, 0.0002], ["Ga", 0.3359, 0.6662, 0.9999], ["Ga", 0.3389, 0.1636, 0.9984], ["Ga", 0.5041, 0.4946, 0.0005], ["Ga", 0.6709, 0.8331, 0.0], ["Ga", 0.5012, 0.9973, 0.0002], ["Ga", 0.671, 0.3294, 0.0002], ["Ga", 0.8362, 0.6659, 0.9979], ["Ga", 0.8361, 0.165, 0.9993], ["N", 0.1687, 0.6673, 0.013], ["N", 0.3343, 0.9983, 0.0133], ["N", 0.173, 0.1665, 0.012], ["N", 0.3381, 0.4997, 0.0133], ["N", 0.5027, 0.8312, 0.0129], ["N", 0.5016, 0.3268, 0.0135], ["N", 0.6706, 0.6654, 0.0125], ["N", 0.8366, 0.9997, 0.014], ["N", 0.6694, 0.1627, 0.0131], ["N", 0.833, 0.5, 0.0132], ["N", 0.0018, 0.8306, 0.0134], ["N", 0.002, 0.3318, 0.013], ["Ga", 0.1672, 0.667, 0.0534], ["Ga", 0.3334, 0.0002, 0.0534], ["Ga", 0.1684, 0.1672, 0.0532], ["Ga", 0.3342, 0.5003, 0.0534], ["Ga", 0.5004, 0.833, 0.0533], ["Ga", 0.5, 0.3321, 0.0534], ["Ga", 0.6676, 0.6667, 0.053], ["Ga", 0.8333, 0.0002, 0.0537], ["Ga", 0.6672, 0.1662, 0.0533], ["Ga", 0.833, 0.5004, 0.0533], ["Ga", 0.9998, 0.832, 0.0535], ["Ga", 0.9999, 0.3327, 0.0533], ["N", 0.0, 0.5, 0.0667], ["N", 0.1667, 0.8333, 0.0667], ["N", 0.0, 0.0, 0.0667], ["N", 0.1667, 0.3333, 0.0667], ["N", 0.3333, 0.6667, 0.0667], ["N", 0.3333, 0.1667, 0.0667], ["N", 0.5, 0.5, 0.0667], ["N", 0.6667, 0.8333, 0.0667], ["N", 0.5, 0.0, 0.0667], ["N", 0.6667, 0.3333, 0.0667], ["N", 0.8333, 0.6667, 0.0667], ["N", 0.8333, 0.1667, 0.0667], ["Ga", 0.0, 0.5, 0.107], ["Ga", 0.1667, 0.8333, 0.107], ["Ga", 0.0, 0.0, 0.107], ["Ga", 0.1667, 0.3333, 0.107], ["Ga", 0.3333, 0.6667, 0.107], ["Ga", 0.3333, 0.1667, 0.107], ["Ga", 0.5, 0.5, 0.107], ["Ga", 0.6667, 0.8333, 0.107], ["Ga", 0.5, 0.0, 0.107], ["Ga", 0.6667, 0.3333, 0.107], ["Ga", 0.8333, 0.6667, 0.107], ["Ga", 0.8333, 0.1667, 0.107], ["N", 0.1667, 0.6667, 0.1202], ["N", 0.3333, 1.0, 0.1202], ["N", 0.1667, 0.1667, 0.1202], ["N", 0.3333, 0.5, 0.1202], ["N", 0.5, 0.8333, 0.1202], ["N", 0.5, 0.3333, 0.1202], ["N", 0.6667, 0.6667, 0.1202], ["N", 0.8333, 1.0, 0.1202], ["N", 0.6667, 0.1667, 0.1202], ["N", 0.8333, 0.5, 0.1202], ["N", 0.0, 0.8333, 0.1202], ["N", 1.0, 0.3333, 0.1202], ["Ga", 0.1667, 0.6667, 0.1605], ["Ga", 0.3333, 1.0, 0.1605], ["Ga", 0.1667, 0.1667, 0.1605], ["Ga", 0.3333, 0.5, 0.1605], ["Ga", 0.5, 0.8333, 0.1605], ["Ga", 0.5, 0.3333, 0.1605], ["Ga", 0.6667, 0.6667, 0.1605], ["Ga", 0.8333, 1.0, 0.1605], ["Ga", 0.6667, 0.1667, 0.1605], ["Ga", 0.8333, 0.5, 0.1605], ["Ga", 0.0, 0.8333, 0.1605], ["Ga", 1.0, 0.3333, 0.1605], ["N", 0.0, 0.5, 0.1737], ["N", 0.1667, 0.8333, 0.1737], ["N", 0.0, 0.0, 0.1737], ["N", 0.1667, 0.3333, 0.1737], ["N", 0.3333, 0.6667, 0.1737], ["N", 0.3333, 0.1667, 0.1737], ["N", 0.5, 0.5, 0.1737], ["N", 0.6667, 0.8333, 0.1737], ["N", 0.5, 0.0, 0.1737], ["N", 0.6667, 0.3333, 0.1737], ["N", 0.8333, 0.6667, 0.1737], ["N", 0.8333, 0.1667, 0.1737], ["Ga", 0.0, 0.5, 0.214], ["Ga", 0.1667, 0.8333, 0.214], ["Ga", 0.0, 0.0, 0.214], ["Ga", 0.1667, 0.3333, 0.214], ["Ga", 0.3333, 0.6667, 0.214], ["Ga", 0.3333, 0.1667, 0.214], ["Ga", 0.5, 0.5, 0.214], ["Ga", 0.6667, 0.8333, 0.214], ["Ga", 0.5, 0.0, 0.214], ["Ga", 0.6667, 0.3333, 0.214], ["Ga", 0.8333, 0.6667, 0.214], ["Ga", 0.8333, 0.1667, 0.214], ["N", 0.1667, 0.6667, 0.2272], ["N", 0.3333, 1.0, 0.2272], ["N", 0.1667, 0.1667, 0.2272], ["N", 0.3333, 0.5, 0.2272], ["N", 0.5, 0.8333, 0.2272], ["N", 0.5, 0.3333, 0.2272], ["N", 0.6667, 0.6667, 0.2272], ["N", 0.8333, 1.0, 0.2272], ["N", 0.6667, 0.1667, 0.2272], ["N", 0.8333, 0.5, 0.2272], ["N", 0.0, 0.8333, 0.2272], ["N", 1.0, 0.3333, 0.2272], ["H", 0.3333, 1.0, 0.2482], ["H", 0.1667, 0.1667, 0.2482], ["H", 0.3333, 0.5, 0.2482], ["H", 0.5, 0.8333, 0.2482], ["H", 0.6667, 0.6667, 0.2482], ["H", 0.6667, 0.1667, 0.2482], ["H", 0.8333, 0.5, 0.2482], ["H", 0.0, 0.8333, 0.2482], ["H", 1.0, 0.3333, 0.2482], ["Al", 0.1725, 0.6278, 0.6822], ["O", 0.4814, 0.5189, 0.6175], ["O", 0.6869, 0.8447, 0.9619], ["O", 0.4526, 0.3421, 0.7199], ["O", 0.3565, 0.0305, 0.6601], ["O", 0.1258, 0.4144, 0.8631], ["O", 0.3476, 0.745, 0.7619], ["O", 0.3159, 0.6467, 0.9619], ["Al", 0.3391, 0.8917, 0.7814], ["O", 0.2838, 0.5898, 0.8217], ["Al", 0.934, 0.4028, 0.7785], ["Ca", 0.7183, 0.0007, 0.7004], ["O", 0.2109, 0.0846, 0.7113], ["Ca", 0.8382, 0.4962, 0.9333], ["O", 0.1896, 0.2993, 0.822], ["Al", 0.1649, 0.9122, 0.8271], ["Ca", 0.0931, 0.7846, 0.8827], ["O", 0.7643, 0.9143, 0.8395], ["O", 0.5501, 0.7044, 0.663], ["O", 0.1616, 0.8344, 0.7941], ["O", 0.7131, 0.3571, 0.6153], ["O", 0.7628, 0.8364, 0.7642], ["Al", 0.7508, 0.4499, 0.7538], ["Al", 0.0268, 0.0356, 0.6474], ["O", 0.0053, 0.8491, 0.844], ["Al", 0.333, 0.7585, 0.8398], ["O", 0.4686, 0.0649, 0.7844], ["Ca", 0.0404, 0.2885, 0.6725], ["O", 0.1622, 0.3064, 0.713], ["O", 0.5789, 0.3595, 0.9147], ["Al", 0.0083, 0.8468, 0.9481], ["O", 0.5033, 0.8359, 0.8561], ["Al", 0.5057, 0.6867, 0.6289], ["O", 0.9857, 0.9802, 0.9637], ["O", 0.7524, 0.4143, 0.7183], ["Ca", 0.6404, 0.056, 0.9333], ["Ca", 0.6901, 0.8253, 0.8826], ["O", 0.6331, 0.0279, 0.6594], ["O", 0.9841, 0.4076, 0.8115], ["O", 0.8863, 0.3664, 0.6639], ["Al", 0.5397, 0.1131, 0.6551], ["O", 0.9873, 0.5644, 0.8962], ["O", 0.8762, 0.036, 0.6596], ["O", 0.4506, 0.5824, 0.7176], ["O", 0.182, 0.8768, 0.613], ["O", 0.1962, 0.3666, 0.6168], ["O", 0.5745, 0.7145, 0.8034], ["O", 0.8484, 0.0005, 0.9138], ["Al", 0.5004, 0.5613, 0.6848], ["O", 0.3864, 0.3907, 0.6706], ["Al", 0.8526, 0.3534, 0.6294], ["Al", 0.1668, 0.1627, 0.7992], ["Ca", 0.2364, 0.5375, 0.7346], ["O", 0.2244, 0.1535, 0.7678], ["O", 0.3292, 0.193, 0.6155], ["Al", 0.3362, 0.9881, 0.9455], ["O", 0.9313, 0.0734, 0.7484], ["O", 0.3715, 0.3279, 0.8673], ["Al", 0.2047, 0.0268, 0.745], ["O", 0.597, 0.2578, 0.6754], ["Al", 0.9393, 0.9613, 0.8376], ["Al", 0.9927, 0.7386, 0.7768], ["Al", 0.2165, 0.2106, 0.852], ["O", 0.2105, 0.5183, 0.6624], ["O", 0.4732, 0.9838, 0.9628], ["Ca", 0.1963, 0.9011, 0.6899], ["Al", 0.4744, 0.4826, 0.7433], ["Al", 0.1538, 0.5051, 0.9525], ["O", 0.8733, 0.6853, 0.9599], ["O", 0.1726, 0.1883, 0.6599], ["O", 0.7472, 0.2942, 0.7686], ["O", 0.0231, 0.4851, 0.6144], ["O", 0.4285, 0.8338, 0.8078], ["Al", 0.0165, 0.0392, 0.9018], ["Al", 0.4944, 0.423, 0.8942], ["Al", 0.3125, 0.3225, 0.6369], ["Al", 0.1898, 0.5206, 0.6275], ["O", 0.0143, 0.882, 0.9125], ["O", 0.0411, 0.3659, 0.7583], ["Al", 0.7491, 0.0215, 0.6359], ["O", 0.5155, 0.4733, 0.9634], ["O", 0.2557, 0.8573, 0.8473], ["Al", 0.2141, 0.3389, 0.9271], ["Al", 0.8776, 0.3852, 0.6998], ["O", 0.6545, 0.5508, 0.6863], ["Al", 0.0095, 0.2413, 0.7336], ["O", 0.6543, 0.8535, 0.6163], ["O", 0.0511, 0.5178, 0.7067], ["O", 0.3793, 0.4535, 0.9149], ["O", 0.5879, 0.5976, 0.8824], ["O", 0.5763, 0.9958, 0.7374], ["Ca", 0.38, 0.5408, 0.8634], ["Al", 0.3992, 0.862, 0.732], ["Al", 0.6027, 0.3818, 0.697], ["O", 0.6697, 0.3243, 0.9624], ["Al", 0.5228, 0.3293, 0.9492], ["O", 0.2706, 0.678, 0.8787], ["Ca", 0.5057, 0.6551, 0.9397], ["O", 0.8279, 0.1818, 0.6162], ["O", 0.171, 0.8716, 0.9609], ["Al", 0.888, 0.8962, 0.7371], ["O", 0.8817, 0.2309, 0.71], ["O", 0.6418, 0.5289, 0.7607], ["O", 0.2274, 0.0945, 0.8263], ["O", 0.0264, 0.8861, 0.6589], ["O", 0.138, 0.4473, 0.9185], ["O", 0.9807, 0.0436, 0.8039], ["Al", 0.2796, 0.2558, 0.698], ["Al", 0.6099, 0.8823, 0.821], ["Al", 0.8428, 0.0045, 0.7805], ["O", 0.8282, 0.1338, 0.9617], ["O", 0.3081, 0.7612, 0.7032], ["O", 0.9293, 0.5586, 0.7657], ["O", 0.0051, 0.5035, 0.9632], ["O", 0.5416, 0.8429, 0.9117], ["O", 0.0429, 0.0843, 0.8652], ["O", 0.3811, 0.5158, 0.7692], ["Al", 0.3998, 0.6585, 0.7897], ["O", 0.3493, 0.9382, 0.9108], ["Al", 0.6977, 0.6829, 0.7844], ["O", 0.1746, 0.3576, 0.9625], ["Al", 0.4089, 0.8378, 0.8926], ["Ca", 0.7867, 0.7544, 0.6666], ["Al", 0.1086, 0.5152, 0.8885], ["Al", 0.041, 0.7694, 0.6359], ["Al", 0.1252, 0.4184, 0.8274], ["O", 0.8529, 0.7087, 0.7971], ["O", 0.3445, 0.6696, 0.6147], ["O", 0.8835, 0.6872, 0.618], ["Al", 0.6234, 0.1012, 0.7698], ["O", 0.0238, 0.8654, 0.7488], ["O", 0.7043, 0.0248, 0.7927], ["O", 0.1569, 0.1763, 0.916], ["O", 0.4888, 0.0589, 0.6156], ["Al", 0.3229, 0.0332, 0.6257], ["O", 0.8161, 0.864, 0.7057], ["O", 0.1112, 0.7059, 0.6599], ["O", 0.9963, 0.0263, 0.6129], ["O", 0.3702, 0.1622, 0.9585], ["Al", 0.8434, 0.9908, 0.9504], ["O", 0.2925, 0.9295, 0.7442]]}, "structure_after_r2scan": {"lattice_angstrom": [[9.567, 5.524, 0.0], [-9.567, 5.524, 0.0], [0.0, 0.0, 48.543]], "sites_fractional": [["Ga", 0.9992, 0.4998, 0.5769], ["Ga", 0.1641, 0.8373, 0.5753], ["Ga", 0.0001, 0.0026, 0.5773], ["Ga", 0.1692, 0.3352, 0.578], ["Ga", 0.3346, 0.671, 0.5768], ["Ga", 0.3342, 0.1772, 0.577], ["Ga", 0.5031, 0.5078, 0.5795], ["Ga", 0.6684, 0.839, 0.5777], ["Ga", 0.5012, 0.0113, 0.5793], ["Ga", 0.6704, 0.3383, 0.5794], ["Ga", 0.8381, 0.6693, 0.5804], ["Ga", 0.8326, 0.1682, 0.5779], ["N", 0.1665, 0.6691, 0.565], ["N", 0.3335, 0.0073, 0.5648], ["N", 0.1672, 0.1712, 0.5641], ["N", 0.3338, 0.5033, 0.5644], ["N", 0.4996, 0.8409, 0.5656], ["N", 0.5039, 0.3408, 0.5659], ["N", 0.6721, 0.673, 0.5659], ["N", 0.8322, 0.0034, 0.5645], ["N", 0.6675, 0.1701, 0.5647], ["N", 0.8362, 0.5042, 0.5646], ["N", 0.9981, 0.8359, 0.5639], ["N", 0.0014, 0.3329, 0.5649], ["Ga", 0.1664, 0.6665, 0.5243], ["Ga", 0.3341, 0.0015, 0.5245], ["Ga", 0.1666, 0.1673, 0.5242], ["Ga", 0.3336, 0.4999, 0.5245], ["Ga", 0.5003, 0.8351, 0.5249], ["Ga", 0.5014, 0.335, 0.5251], ["Ga", 0.6681, 0.6674, 0.5253], ["Ga", 0.833, 0.0005, 0.5245], ["Ga", 0.6667, 0.1672, 0.5248], ["Ga", 0.8333, 0.5009, 0.5248], ["Ga", 0.9984, 0.8329, 0.5243], ["Ga", 0.0002, 0.3327, 0.5245], ["N", 0.0, 0.5, 0.5113], ["N", 0.1667, 0.8333, 0.5113], ["N", 0.0, 0.0, 0.5113], ["N", 0.1667, 0.3333, 0.5113], ["N", 0.3333, 0.6667, 0.5113], ["N", 0.3333, 0.1667, 0.5113], ["N", 0.5, 0.5, 0.5113], ["N", 0.6667, 0.8333, 0.5113], ["N", 0.5, 0.0, 0.5113], ["N", 0.6667, 0.3333, 0.5113], ["N", 0.8333, 0.6667, 0.5113], ["N", 0.8333, 0.1667, 0.5113], ["Ga", 0.0, 0.5, 0.471], ["Ga", 0.1667, 0.8333, 0.471], ["Ga", 0.0, 0.0, 0.471], ["Ga", 0.1667, 0.3333, 0.471], ["Ga", 0.3333, 0.6667, 0.471], ["Ga", 0.3333, 0.1667, 0.471], ["Ga", 0.5, 0.5, 0.471], ["Ga", 0.6667, 0.8333, 0.471], ["Ga", 0.5, 0.0, 0.471], ["Ga", 0.6667, 0.3333, 0.471], ["Ga", 0.8333, 0.6667, 0.471], ["Ga", 0.8333, 0.1667, 0.471], ["N", 0.1667, 0.6667, 0.4578], ["N", 0.3333, 1.0, 0.4578], ["N", 0.1667, 0.1667, 0.4578], ["N", 0.3333, 0.5, 0.4578], ["N", 0.5, 0.8333, 0.4578], ["N", 0.5, 0.3333, 0.4578], ["N", 0.6667, 0.6667, 0.4578], ["N", 0.8333, 1.0, 0.4578], ["N", 0.6667, 0.1667, 0.4578], ["N", 0.8333, 0.5, 0.4578], ["N", 0.0, 0.8333, 0.4578], ["N", 1.0, 0.3333, 0.4578], ["Ga", 0.1667, 0.6667, 0.4175], ["Ga", 0.3333, 1.0, 0.4175], ["Ga", 0.1667, 0.1667, 0.4175], ["Ga", 0.3333, 0.5, 0.4175], ["Ga", 0.5, 0.8333, 0.4175], ["Ga", 0.5, 0.3333, 0.4175], ["Ga", 0.6667, 0.6667, 0.4175], ["Ga", 0.8333, 1.0, 0.4175], ["Ga", 0.6667, 0.1667, 0.4175], ["Ga", 0.8333, 0.5, 0.4175], ["Ga", 0.0, 0.8333, 0.4175], ["Ga", 1.0, 0.3333, 0.4175], ["N", 0.0, 0.5, 0.4043], ["N", 0.1667, 0.8333, 0.4043], ["N", 0.0, 0.0, 0.4043], ["N", 0.1667, 0.3333, 0.4043], ["N", 0.3333, 0.6667, 0.4043], ["N", 0.3333, 0.1667, 0.4043], ["N", 0.5, 0.5, 0.4043], ["N", 0.6667, 0.8333, 0.4043], ["N", 0.5, 0.0, 0.4043], ["N", 0.6667, 0.3333, 0.4043], ["N", 0.8333, 0.6667, 0.4043], ["N", 0.8333, 0.1667, 0.4043], ["Ga", 0.0, 0.5, 0.364], ["Ga", 0.1667, 0.8333, 0.364], ["Ga", 0.0, 0.0, 0.364], ["Ga", 0.1667, 0.3333, 0.364], ["Ga", 0.3333, 0.6667, 0.364], ["Ga", 0.3333, 0.1667, 0.364], ["Ga", 0.5, 0.5, 0.364], ["Ga", 0.6667, 0.8333, 0.364], ["Ga", 0.5, 0.0, 0.364], ["Ga", 0.6667, 0.3333, 0.364], ["Ga", 0.8333, 0.6667, 0.364], ["Ga", 0.8333, 0.1667, 0.364], ["N", 0.1667, 0.6667, 0.3508], ["N", 0.3333, 1.0, 0.3508], ["N", 0.1667, 0.1667, 0.3508], ["N", 0.3333, 0.5, 0.3508], ["N", 0.5, 0.8333, 0.3508], ["N", 0.5, 0.3333, 0.3508], ["N", 0.6667, 0.6667, 0.3508], ["N", 0.8333, 1.0, 0.3508], ["N", 0.6667, 0.1667, 0.3508], ["N", 0.8333, 0.5, 0.3508], ["N", 0.0, 0.8333, 0.3508], ["N", 1.0, 0.3333, 0.3508], ["H", 0.3333, 1.0, 0.3298], ["H", 0.1667, 0.1667, 0.3298], ["H", 0.3333, 0.5, 0.3298], ["H", 0.5, 0.8333, 0.3298], ["H", 0.6667, 0.6667, 0.3298], ["H", 0.6667, 0.1667, 0.3298], ["H", 0.8333, 0.5, 0.3298], ["H", 0.0, 0.8333, 0.3298], ["H", 1.0, 0.3333, 0.3298], ["Ga", 0.9946, 0.4957, 0.0005], ["Ga", 0.1657, 0.832, 0.0003], ["Ga", 0.9979, 0.9953, 0.0018], ["Ga", 0.1674, 0.3294, 0.0012], ["Ga", 0.3321, 0.6633, 0.0004], ["Ga", 0.3363, 0.1627, 0.9982], ["Ga", 0.5044, 0.4953, 0.0013], ["Ga", 0.6653, 0.8282, 0.0006], ["Ga", 0.4975, 0.9956, 1.0], ["Ga", 0.6635, 0.3264, 0.9987], ["Ga", 0.8317, 0.6621, 0.9981], ["Ga", 0.8315, 0.1614, 0.9989], ["N", 0.1645, 0.665, 0.0129], ["N", 0.3315, 0.9972, 0.0133], ["N", 0.1688, 0.1622, 0.0121], ["N", 0.3354, 0.4968, 0.0136], ["N", 0.4986, 0.8296, 0.0131], ["N", 0.4977, 0.3247, 0.0137], ["N", 0.6698, 0.665, 0.0136], ["N", 0.8326, 0.9971, 0.0138], ["N", 0.6661, 0.1618, 0.0126], ["N", 0.8287, 0.4954, 0.0126], ["N", 0.9987, 0.8286, 0.0134], ["N", 0.998, 0.3284, 0.0131], ["Ga", 0.1664, 0.6668, 0.0533], ["Ga", 0.3332, 0.0002, 0.0533], ["Ga", 0.1679, 0.1663, 0.0531], ["Ga", 0.3341, 0.4999, 0.0535], ["Ga", 0.4999, 0.8331, 0.0533], ["Ga", 0.4997, 0.3317, 0.0534], ["Ga", 0.6679, 0.6668, 0.0534], ["Ga", 0.8329, 0.0, 0.0536], ["Ga", 0.6669, 0.1664, 0.0529], ["Ga", 0.8321, 0.4996, 0.0529], ["Ga", 0.9994, 0.8319, 0.0534], ["Ga", 0.9991, 0.3322, 0.0533], ["N", 0.0, 0.5, 0.0667], ["N", 0.1667, 0.8333, 0.0667], ["N", 0.0, 0.0, 0.0667], ["N", 0.1667, 0.3333, 0.0667], ["N", 0.3333, 0.6667, 0.0667], ["N", 0.3333, 0.1667, 0.0667], ["N", 0.5, 0.5, 0.0667], ["N", 0.6667, 0.8333, 0.0667], ["N", 0.5, 0.0, 0.0667], ["N", 0.6667, 0.3333, 0.0667], ["N", 0.8333, 0.6667, 0.0667], ["N", 0.8333, 0.1667, 0.0667], ["Ga", 0.0, 0.5, 0.107], ["Ga", 0.1667, 0.8333, 0.107], ["Ga", 0.0, 0.0, 0.107], ["Ga", 0.1667, 0.3333, 0.107], ["Ga", 0.3333, 0.6667, 0.107], ["Ga", 0.3333, 0.1667, 0.107], ["Ga", 0.5, 0.5, 0.107], ["Ga", 0.6667, 0.8333, 0.107], ["Ga", 0.5, 0.0, 0.107], ["Ga", 0.6667, 0.3333, 0.107], ["Ga", 0.8333, 0.6667, 0.107], ["Ga", 0.8333, 0.1667, 0.107], ["N", 0.1667, 0.6667, 0.1202], ["N", 0.3333, 1.0, 0.1202], ["N", 0.1667, 0.1667, 0.1202], ["N", 0.3333, 0.5, 0.1202], ["N", 0.5, 0.8333, 0.1202], ["N", 0.5, 0.3333, 0.1202], ["N", 0.6667, 0.6667, 0.1202], ["N", 0.8333, 1.0, 0.1202], ["N", 0.6667, 0.1667, 0.1202], ["N", 0.8333, 0.5, 0.1202], ["N", 0.0, 0.8333, 0.1202], ["N", 1.0, 0.3333, 0.1202], ["Ga", 0.1667, 0.6667, 0.1605], ["Ga", 0.3333, 1.0, 0.1605], ["Ga", 0.1667, 0.1667, 0.1605], ["Ga", 0.3333, 0.5, 0.1605], ["Ga", 0.5, 0.8333, 0.1605], ["Ga", 0.5, 0.3333, 0.1605], ["Ga", 0.6667, 0.6667, 0.1605], ["Ga", 0.8333, 1.0, 0.1605], ["Ga", 0.6667, 0.1667, 0.1605], ["Ga", 0.8333, 0.5, 0.1605], ["Ga", 0.0, 0.8333, 0.1605], ["Ga", 1.0, 0.3333, 0.1605], ["N", 0.0, 0.5, 0.1737], ["N", 0.1667, 0.8333, 0.1737], ["N", 0.0, 0.0, 0.1737], ["N", 0.1667, 0.3333, 0.1737], ["N", 0.3333, 0.6667, 0.1737], ["N", 0.3333, 0.1667, 0.1737], ["N", 0.5, 0.5, 0.1737], ["N", 0.6667, 0.8333, 0.1737], ["N", 0.5, 0.0, 0.1737], ["N", 0.6667, 0.3333, 0.1737], ["N", 0.8333, 0.6667, 0.1737], ["N", 0.8333, 0.1667, 0.1737], ["Ga", 0.0, 0.5, 0.214], ["Ga", 0.1667, 0.8333, 0.214], ["Ga", 0.0, 0.0, 0.214], ["Ga", 0.1667, 0.3333, 0.214], ["Ga", 0.3333, 0.6667, 0.214], ["Ga", 0.3333, 0.1667, 0.214], ["Ga", 0.5, 0.5, 0.214], ["Ga", 0.6667, 0.8333, 0.214], ["Ga", 0.5, 0.0, 0.214], ["Ga", 0.6667, 0.3333, 0.214], ["Ga", 0.8333, 0.6667, 0.214], ["Ga", 0.8333, 0.1667, 0.214], ["N", 0.1667, 0.6667, 0.2272], ["N", 0.3333, 1.0, 0.2272], ["N", 0.1667, 0.1667, 0.2272], ["N", 0.3333, 0.5, 0.2272], ["N", 0.5, 0.8333, 0.2272], ["N", 0.5, 0.3333, 0.2272], ["N", 0.6667, 0.6667, 0.2272], ["N", 0.8333, 1.0, 0.2272], ["N", 0.6667, 0.1667, 0.2272], ["N", 0.8333, 0.5, 0.2272], ["N", 0.0, 0.8333, 0.2272], ["N", 1.0, 0.3333, 0.2272], ["H", 0.3333, 1.0, 0.2482], ["H", 0.1667, 0.1667, 0.2482], ["H", 0.3333, 0.5, 0.2482], ["H", 0.5, 0.8333, 0.2482], ["H", 0.6667, 0.6667, 0.2482], ["H", 0.6667, 0.1667, 0.2482], ["H", 0.8333, 0.5, 0.2482], ["H", 0.0, 0.8333, 0.2482], ["H", 1.0, 0.3333, 0.2482], ["Al", 0.1448, 0.602, 0.6831], ["O", 0.4995, 0.5362, 0.6161], ["O", 0.6721, 0.8276, 0.9627], ["O", 0.4245, 0.3142, 0.721], ["O", 0.3365, 0.0089, 0.6603], ["O", 0.0968, 0.3884, 0.8647], ["O", 0.3179, 0.7175, 0.7628], ["O", 0.3112, 0.6361, 0.963], ["Al", 0.3119, 0.8653, 0.7828], ["O", 0.2624, 0.5647, 0.823], ["Al", 0.9069, 0.3751, 0.78], ["Ca", 0.689, 0.969, 0.701], ["O", 0.1831, 0.0571, 0.7127], ["Ca", 0.8272, 0.484, 0.9337], ["O", 0.1746, 0.2815, 0.8235], ["Al", 0.1411, 0.8885, 0.8279], ["Ca", 0.0777, 0.7609, 0.8834], ["O", 0.738, 0.8818, 0.839], ["O", 0.529, 0.686, 0.6642], ["O", 0.1335, 0.8082, 0.7951], ["O", 0.7033, 0.3471, 0.6156], ["O", 0.7333, 0.8098, 0.7656], ["Al", 0.7234, 0.4219, 0.7552], ["Al", 0.0006, 0.0078, 0.6481], ["O", 0.9817, 0.8231, 0.845], ["Al", 0.3141, 0.7339, 0.842], ["O", 0.4425, 0.0372, 0.7862], ["Ca", 0.0142, 0.2637, 0.6738], ["O", 0.1339, 0.2786, 0.7144], ["O", 0.5898, 0.363, 0.9123], ["Al", 0.0012, 0.8395, 0.9483], ["O", 0.4902, 0.8346, 0.8567], ["Al", 0.4981, 0.6825, 0.6294], ["O", 0.9718, 0.9704, 0.9633], ["O", 0.7256, 0.3883, 0.7197], ["Ca", 0.6308, 0.0613, 0.9325], ["Ca", 0.6605, 0.8072, 0.8826], ["O", 0.6138, 0.0095, 0.6603], ["O", 0.9617, 0.3818, 0.8127], ["O", 0.8631, 0.3433, 0.6646], ["Al", 0.5203, 0.0938, 0.6558], ["O", 0.9869, 0.5458, 0.8997], ["O", 0.8529, 0.0117, 0.66], ["O", 0.4202, 0.5527, 0.718], ["O", 0.1686, 0.8584, 0.6135], ["O", 0.1928, 0.355, 0.6175], ["O", 0.5438, 0.6766, 0.8061], ["O", 0.8254, 0.9748, 0.9139], ["Al", 0.472, 0.5369, 0.6848], ["O", 0.358, 0.3642, 0.6712], ["Al", 0.8406, 0.3411, 0.6299], ["Al", 0.1432, 0.1396, 0.8007], ["Ca", 0.2066, 0.5092, 0.7356], ["O", 0.1994, 0.1265, 0.7694], ["O", 0.3144, 0.1754, 0.6165], ["Al", 0.3298, 0.9893, 0.9454], ["O", 0.9019, 0.0453, 0.7493], ["O", 0.3527, 0.3027, 0.8675], ["Al", 0.1752, 0.9985, 0.7464], ["O", 0.574, 0.2352, 0.6768], ["Al", 0.9139, 0.9329, 0.8379], ["Al", 0.964, 0.7109, 0.7783], ["Al", 0.1885, 0.1867, 0.8542], ["O", 0.1877, 0.4946, 0.6639], ["O", 0.466, 0.9832, 0.9627], ["Ca", 0.1748, 0.8796, 0.6901], ["Al", 0.4469, 0.4563, 0.744], ["Al", 0.152, 0.4947, 0.9526], ["O", 0.8721, 0.6776, 0.9606], ["O", 0.1438, 0.1577, 0.662], ["O", 0.7195, 0.2668, 0.7701], ["O", 0.0138, 0.4706, 0.6152], ["O", 0.4047, 0.8045, 0.8085], ["Al", 0.9918, 0.016, 0.9015], ["Al", 0.4757, 0.4019, 0.894], ["Al", 0.2767, 0.2825, 0.6392], ["Al", 0.18, 0.5053, 0.6288], ["O", 0.0025, 0.8668, 0.9126], ["O", 0.0112, 0.3373, 0.7592], ["Al", 0.7316, 0.0094, 0.6366], ["O", 0.5384, 0.4907, 0.9651], ["O", 0.235, 0.8344, 0.8468], ["Al", 0.2074, 0.3159, 0.9293], ["Al", 0.849, 0.3579, 0.7006], ["O", 0.6244, 0.5234, 0.6873], ["Al", 0.9795, 0.2131, 0.7345], ["O", 0.6432, 0.8485, 0.6164], ["O", 0.0231, 0.4904, 0.7075], ["O", 0.3852, 0.3908, 0.9247], ["O", 0.5423, 0.5731, 0.8812], ["O", 0.5472, 0.9681, 0.7386], ["Ca", 0.422, 0.5007, 0.8422], ["Al", 0.3697, 0.8356, 0.7331], ["Al", 0.576, 0.3564, 0.6985], ["O", 0.6507, 0.3157, 0.9611], ["Al", 0.5083, 0.3382, 0.946], ["O", 0.258, 0.6709, 0.8794], ["Ca", 0.4923, 0.6419, 0.9391], ["O", 0.8172, 0.17, 0.6169], ["O", 0.1661, 0.8715, 0.9613], ["Al", 0.8591, 0.8684, 0.7382], ["O", 0.8527, 0.2028, 0.7107], ["O", 0.6133, 0.5005, 0.7619], ["O", 0.2007, 0.0706, 0.8281], ["O", 0.0024, 0.86, 0.6594], ["O", 0.1721, 0.453, 0.9188], ["O", 0.9568, 0.0213, 0.8048], ["Al", 0.2528, 0.2293, 0.6998], ["Al", 0.5857, 0.8643, 0.8222], ["Al", 0.817, 0.9791, 0.7817], ["O", 0.8125, 0.12, 0.9614], ["O", 0.2792, 0.7358, 0.7043], ["O", 0.9009, 0.5306, 0.7675], ["O", 0.0001, 0.4885, 0.9627], ["O", 0.5272, 0.8357, 0.9128], ["O", 0.0128, 0.0584, 0.8651], ["O", 0.3567, 0.4914, 0.7705], ["Al", 0.3727, 0.6361, 0.7902], ["O", 0.3406, 0.9357, 0.9109], ["Al", 0.6702, 0.6559, 0.7851], ["O", 0.1626, 0.3419, 0.9633], ["Al", 0.3966, 0.8305, 0.8931], ["Ca", 0.7626, 0.724, 0.6676], ["Al", 0.1116, 0.5032, 0.8899], ["Al", 0.025, 0.7499, 0.6359], ["Al", 0.1025, 0.3963, 0.8296], ["O", 0.8236, 0.6812, 0.7985], ["O", 0.3317, 0.657, 0.6159], ["O", 0.8716, 0.6719, 0.6172], ["Al", 0.5954, 0.0745, 0.7707], ["O", 0.9941, 0.8384, 0.7506], ["O", 0.678, 0.9993, 0.7937], ["O", 0.1298, 0.1625, 0.9132], ["O", 0.4769, 0.0456, 0.6163], ["Al", 0.3085, 0.0148, 0.6257], ["O", 0.7898, 0.8356, 0.7066], ["O", 0.0884, 0.6825, 0.6605], ["O", 0.9937, 0.0166, 0.6134], ["O", 0.3612, 0.1628, 0.9581], ["Al", 0.8236, 0.974, 0.9503], ["O", 0.2651, 0.9037, 0.7457]]}, "definitions": "The barrier for holes is the channel's valence edge less the insulator's, and that for electrons is the insulator's conduction edge less the channel's. By our own rule, the glass's valence edge passes over one filled level for every 20 anions, which in oxides usually puts it 0.2 to 0.7 eV under the highest, and with nitrogen can put it further. Its conduction edge passes over up to as many empty levels that are spread over fewer than ten atoms.", "run_times": ["r²SCAN and HSE06 on the channel's crystal (4 atoms): 11 s on 16 vCPUs (Intel Xeon).", "melt, quench and vibrations of the glass with PET-MAD, 6 runs (120 atoms): 2,624 to 3,227 s each on 4 vCPUs (AMD EPYC).", "r²SCAN relaxation of the glass in the DFT code, 6 runs (120 atoms): 98 to 275 s each on 16 vCPUs (AMD EPYC).", "levels of the glass in the DFT code, once with HSE06 and twice with dielectric-dependent PBE0, 6 runs (120 atoms): 168 to 495 s each on 16 vCPUs (AMD EPYC, Intel Xeon).", "melt and quench of the insulator on the channel with PET-MAD, 10 runs (309 atoms): 784 to 3,010 s each on 16 vCPUs (AMD EPYC, Intel Xeon).", "r²SCAN relaxation of the stack in the DFT code, 10 runs (399 atoms): 341 to 1,289 s each on 16 vCPUs (AMD EPYC, Intel Xeon)."]}